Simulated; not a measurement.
{"formula": "SrCaInAl", "space_group": "F-43m", "property": "relaxed structure and formation energy", "method": {"name": "r²SCAN", "program": "dft", "known_error": "On alloys and other crystals with few anions or none in our tests, it missed measured formation enthalpies by 0.05 eV per atom and volumes by 1.5% on average. Its competing phases and elements may have used any of our builds. Put on one zero, their energies agreed within 0.13 meV per atom in nine of ten, but about one magnetic run in fifty ended in another state."}, "notes": ["A learned potential took the relaxation's first steps, and DFT finished it. No distortion of lower symmetry was looked for, except any that an order of spins or orbitals brings, so the crystal may be unstable against one.", "The hull is built from a list of measured and predicted phases of these elements, in the same method. Most of those were relaxed by a learned potential and then loosely by DFT, which in a few left the potential's cell as it was.", "The states at the Fermi level are averaged over about 0.1 eV.", "The formation energy is relative to fcc Sr (ferromagnetic in r²SCAN, unlike the real metal; the moments lower that metal by about 8 meV per Sr atom), fcc Ca, tetragonal In and fcc Al.", "Our list of phases has no other structure of this formula, so none was compared."], "structure": {"cell": {"a": 7.789}, "sites": [["Sr", "4a", 0, 0, 0], ["Ca", "4b", 0.5, 0.5, 0.5], ["In", "4c", 0.25, 0.25, 0.25], ["Al", "4d", 0.75, 0.75, 0.75]], "relaxed_in": "r²SCAN", "before_relaxation": {"source": "a calculated one from the Alexandria database", "space_group": "F-43m", "cell": {"a": 7.798}, "sites": [["Sr", "4a", 0, 0, 0], ["Ca", "4b", 0.5, 0.5, 0.5], ["In", "4c", 0.25, 0.25, 0.25], ["Al", "4d", 0.75, 0.75, 0.75]]}}, "values": {"formation_energy_eV_per_atom": -0.341, "energy_above_hull_meV_per_atom": 105, "cohesive_energy_eV_per_atom": 2.81, "band_gap_eV": 0.0, "states_at_fermi_level_per_eV_per_atom": 0.5, "unenhanced_sommerfeld_coefficient_mJ_per_K2_per_mol_of_atoms": 1.17, "density_g_per_cm3": 3.79, "volume_Å3_per_atom": 29.53, "magnetic_order": "none", "dimensions_of_bonding": 3, "is_polar": false, "nearest_neighbours_Å": {"Ca–Al": 3.37, "Ca–In": 3.37, "Sr–In": 3.37}, "neighbours": {"Sr": "4 In at 3.37 Å, 4 Al at 3.37 Å and 6 Ca at 3.89 Å", "Ca": "4 In at 3.37 Å, 4 Al at 3.37 Å and 6 Sr at 3.89 Å", "In": "4 Ca at 3.37 Å and 4 Sr at 3.37 Å", "Al": "4 Ca at 3.37 Å and 4 Sr at 3.37 Å"}, "shortest_distances_of_other_pairs_Å": {"In–Al": 3.89}, "lowest_mixture_of_other_formulas": [{"formula": "CaAl2", "space_group": "Fd-3m", "share_of_atoms": 0.375, "formation_energy_eV_per_atom": -0.363, "structure_is_from": "the Materials Project"}, {"formula": "Sr3In2", "space_group": "C2/c", "share_of_atoms": 0.234, "formation_energy_eV_per_atom": -0.484, "structure_is_by_analogy": true}, {"formula": "SrIn", "space_group": "Fdd2", "share_of_atoms": 0.219, "formation_energy_eV_per_atom": -0.564, "structure_is_from": "the Materials Project"}, {"formula": "Ca8In3", "space_group": "P-1", "share_of_atoms": 0.172, "formation_energy_eV_per_atom": -0.423, "structure_is_from": "the Materials Project"}], "energy_above_that_mixture_meV_per_atom": 105}, "notes_on_the_results": {"notes": ["No lower state came from starting with parallel or opposed spins."]}, "run_times": {"relaxation_and_ground_state": ["The learned potential PET-MAD, first guess at the structure, which DFT may not use (4 atoms): 11 s on 4 vCPUs (AMD EPYC).", "r²SCAN single point, 8 runs: from 3 s (4 atoms, 8×8×8 k-mesh, light settings) to 21 s (8 atoms, 256 k-points, spin-polarised, light settings) on 4 vCPUs, summing to 73 s.", "r²SCAN relaxation, 2 runs (4 atoms): 10 s (7×7×7 k-mesh, 3 steps) and 20 s (12×12×12 k-mesh, 4 steps) on 4 vCPUs (Intel Xeon).", "r²SCAN single point with band energies (4 atoms, 7×7×7 k-mesh, bands at 72 k-points): 6 s on 4 vCPUs (Intel Xeon).", "Together these used 8.0 vCPU-minutes."]}}